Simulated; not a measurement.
{"title": "Dissociative adsorption, on bare Ru(0001): HfCl₄ dissociates at its bond to Cl", "sort": "dissociative adsorption", "process": "Steps of this sort occur in chemical vapour and atomic layer deposition. These molecules and this surface are one of many combinations that were calculated for comparison, and need not be a working process.", "equation": "HfCl₄ → HfCl₃* + Cl*", "notation": "A star marks what is bound to the surface.", "surface": "bare Ru(0001)", "molecules": ["HfCl₄, hafnium tetrachloride"], "series": [{"series": "on several surfaces: HfCl₄ dissociates at its bond to Cl", "what_changes": "the surface", "here": "bare Ru(0001)"}, {"series": "on bare Ru(0001): MCl₄ dissociates at its bond to Cl", "what_changes": "the central atom M", "here": "Hf"}, {"series": "on bare Ru(0001): HfL₄ dissociates at its bond to L", "what_changes": "the ligand L", "here": "Cl"}], "method": {"slab": "The slab was cut from the bulk crystal, with 4 atomic layers. The lowest 2 are held at the bulk's places. The cell has r²SCAN+rVV10's own lattice constants. For this record DFT relaxed all but the 32 held atoms of the slab's 64 (Ru₆₄), in a periodic cell of 10.79 by 10.79 Å at 120° (1.01 nm²) that is 22.5 Å high.", "dft": "Plane-wave PAW DFT in our DFT code, with a cutoff of 510 eV (around which the plane waves fade out), a 3×3 mesh of k-points shifted from Γ by 0.5 and 0.5 of a step, Gaussian smearing of 0.2 eV and a dipole correction. Each gas is one molecule in a box, at the same cutoff. Structures were converged on r²SCAN+rVV10's own forces, to 0.03 eV/Å unless a doubt says otherwise, by our optimiser, in which a learned potential only chooses the next point. Each energy is then a single point with a search for lower electronic states, magnetic ones included. The values in rev-vdW-DF2 and RPBE are such single points on r²SCAN+rVV10's structures, and not those methods' own minima or saddles. RPBE has no dispersion term, so can put a state that dispersion binds, as it does a large adsorbed molecule, far too high.", "search": "Paths were searched with the potential PET-MAD (PET-MAD-S 1.6, learned from r²SCAN without spin), with D3(BJ) added. From 8 choices of reacting atoms it relaxed 213 poses with the bonds half made, tried to climb from 32 of them to saddles, and drove the bonds from 20 other starts, and found 40 paths, repeats included. The choices were of these sorts: over one Ru atom; with the molecule's Hf brought to a Ru atom bonded to nine Ru, and its Cl to a Ru atom bonded to nine Ru; with only the ligand brought to a Ru atom bonded to nine Ru. A second learned potential made 181 further searches for saddles and relaxed 200 poses of the adsorbed gas. The path that is given began as the second potential's proposal. 10 of the lowest paths were then tried in DFT. The record gives one that runs downhill from the gas if there is one, and otherwise the lowest, preferring those without side reactions. Each saddle has a negative curvature in DFT, and was followed down on both sides. A lower path, or another reaction altogether, may exist. Any barrier between the gas and the path's start wasn't searched for in DFT.", "zero_point_terms": "They are harmonic, from the vibrations of 6 atoms at and around the reacting bonds, with all the others held. Each is for r²SCAN+rVV10's own states, and needn't suit a method whose value is between others.", "warnings": "The optimiser's points go through the program's interface for dynamics, which can warn of a trajectory's energy whenever the search jumps to an unrelated structure. A real change of electronic state at a given structure shows against its single point, and is then listed as a doubt."}, "known_errors": ["This sort of step missed our check against measurements. Against 10 barriers from the gas to the dissociation of H₂, CH₄ and NH₃ on elemental metals, derived from experiments, r²SCAN+rVV10 was off by 0.34 eV on average (55% of their mean size), and too low in 9. Of 24 differences over 0.3 eV between those cases, r²SCAN+rVV10 had the right sign in 24, and was off by 0.26 eV (35%) on average. Most of the references are for a rigid face, where ours relaxes. That of H₂ on Ru is on the way in from the gas, where ours is a later saddle. No precursor was checked.", "In 97 random steps of this kind, searched with one potential, a second search with twice the tries found a path more than 0.1 eV lower, or one with no barrier, in 16, where barriers averaged 0.9 eV. Three slower ones hadn't ended, and neither search can find a mechanism that wasn't among its routes.", "On our structures, mostly of non-metals, VASP's single points repeated 133 of r²SCAN+rVV10's barriers to 0.008 eV on average (1% of their mean size), and 159 reaction energies to 0.012 eV (1%). A finer k-mesh moved such values by under 0.01 eV on average (under 1%), and by 0.17 eV at most.", "Energies are electronic ones, extrapolated to no smearing, with no zero-point, thermal or entropy terms and no spin–orbit coupling. They hold for this slab and coverage, and the slab's size wasn't varied for this case."], "reacting_bonds": {"site_and_mechanism": "over one Ru atom", "bonds_to_break": ["Hf65–Cl67"], "pairs_that_the_search_drew_together": ["Hf65–Ru55", "Cl67–Ru55"]}, "outcome": "One saddle was found on the path.", "values": [{"quantity": "barrier", "definition": "The energy of the saddle less that of the path's start.", "eV": {"r²SCAN+rVV10": 0.05, "rev-vdW-DF2": 0.04, "RPBE": 0.11}, "agreement": "The slab's 2 methods with dispersion span 0.01 eV.", "zero_point_term_to_add_eV": {"r²SCAN+rVV10": -0.01}}, {"quantity": "saddle's energy from the gas", "definition": "The energy of the saddle less that of the reactants apart. It's negative where the saddle lies below the gas's level.", "eV": {"r²SCAN+rVV10": -2.87, "rev-vdW-DF2": -2.36, "RPBE": -0.49}, "agreement": "The slab's 2 methods with dispersion agree on the sign, and span 0.51 eV, or 18% of r²SCAN+rVV10's value. RPBE, without dispersion, has the same sign as r²SCAN+rVV10.", "zero_point_term_to_add_eV": {"r²SCAN+rVV10": 0.01}}, {"quantity": "reverse barrier", "definition": "The energy of the saddle less that of the path's end.", "eV": {"r²SCAN+rVV10": 0.03, "rev-vdW-DF2": 0.04, "RPBE": 0.04}, "agreement": "The slab's 2 methods with dispersion span 0.01 eV.", "zero_point_term_to_add_eV": {"r²SCAN+rVV10": -0.01}}, {"quantity": "adsorption energy", "definition": "The energy of the path's start less that of the reactants apart. It's negative where the gas binds, before it reacts. Only places near the reacting sites were searched.", "eV": {"r²SCAN+rVV10": -2.91, "rev-vdW-DF2": -2.4, "RPBE": -0.6}, "agreement": "The slab's 2 methods with dispersion agree on the sign, and span 0.51 eV, or 18% of r²SCAN+rVV10's value. RPBE, without dispersion, has the same sign as r²SCAN+rVV10.", "zero_point_term_to_add_eV": {"r²SCAN+rVV10": 0.02}}, {"quantity": "reaction energy", "definition": "The energy of the path's end less that of the reactants apart. It's negative where the step releases energy. The product is the minimum in which this path ends, and may not be the lowest.", "eV": {"r²SCAN+rVV10": -2.9, "rev-vdW-DF2": -2.41, "RPBE": -0.53}, "agreement": "The slab's 2 methods with dispersion agree on the sign, and span 0.49 eV, or 17% of r²SCAN+rVV10's value. RPBE, without dispersion, has the same sign as r²SCAN+rVV10.", "zero_point_term_to_add_eV": {"r²SCAN+rVV10": 0.02}}, {"quantity": "reaction energy to the lowest product found", "definition": "The same equation's energy, to the lowest product of a separate search over sites and conformers, which a learned potential proposed and DFT relaxed. No path to that product was calculated. This case's series take this value. Its route or site, before it relaxed: with only the ligand brought to a Ru atom bonded to nine Ru. In it Hf65 is bonded to Cl69, Cl66, Cl68, Ru51, Ru63 and Ru52; Cl67 is bonded to Ru54, Ru55 and Ru59.", "eV": {"r²SCAN+rVV10": -2.97, "rev-vdW-DF2": -2.47, "RPBE": -0.67}, "agreement": "The slab's 2 methods with dispersion agree on the sign, and span 0.50 eV, or 17% of r²SCAN+rVV10's value. RPBE, without dispersion, has the same sign as r²SCAN+rVV10."}], "rate_constants": {"about": "log₁₀ of rates in s⁻¹ over one saddle at one site, by harmonic transition-state theory. Each takes its method's energies, and r²SCAN+rVV10's quantum vibrations of the atoms that the zero-point terms cover, with those under 50 cm⁻¹ raised to that. The spread is that of the methods with dispersion. It isn't the whole error, since tunnelling, other paths, anharmonic motion and the other atoms' entropy are left out. None is given where a barrier is too low for the theory, or from a molecule that the method binds by under 3kT. They haven't been checked against measurements, and aren't rates of growth or etching.", "tables": [{"of": "From the path's start over the saddle. The molecule can desorb instead, so this doesn't rank gases by how readily they react.", "rates": [{"celsius": 100, "log10_per_second": {"r²SCAN+rVV10": 11.9, "rev-vdW-DF2": 12.0, "RPBE": 11.0}, "spread_in_decades": 0.1}, {"celsius": 200, "log10_per_second": {"r²SCAN+rVV10": 12.0, "rev-vdW-DF2": 12.1, "RPBE": 11.3}, "spread_in_decades": 0.1}, {"celsius": 300, "log10_per_second": {"r²SCAN+rVV10": 12.1, "rev-vdW-DF2": 12.2, "RPBE": 11.6}, "spread_in_decades": 0.1}, {"celsius": 400, "log10_per_second": {"r²SCAN+rVV10": 12.2, "rev-vdW-DF2": 12.2, "RPBE": 11.7}, "spread_in_decades": 0.0}]}, {"of": "Backwards from the path's end over the saddle.", "rates": [{"celsius": 100, "log10_per_second": {"r²SCAN+rVV10": null, "rev-vdW-DF2": 11.9, "RPBE": 11.9}}, {"celsius": 200, "log10_per_second": {"r²SCAN+rVV10": null, "rev-vdW-DF2": 12.0, "RPBE": 12.1}}, {"celsius": 300, "log10_per_second": {"r²SCAN+rVV10": null, "rev-vdW-DF2": 12.1, "RPBE": 12.1}}, {"celsius": 400, "log10_per_second": {"r²SCAN+rVV10": null, "rev-vdW-DF2": 12.2, "RPBE": 12.2}}]}]}, "states": {"about": "All of these are r²SCAN+rVV10's, unless a key names another method. An atom's number is its place in the cell, and a bonded neighbour is any atom within about 1.3 times the sum of the covalent radii, which at a saddle can be a mere contact. Energies count from the surface before the step, with any arriving gas far away. An imaginary wavenumber is from DFT's curvature along a direction that the optimiser's model gave, so its size is a lower limit. Where a molecule has no bound empty level, its LUMO is a state of its box. A d band's centre is taken from 10 eV below the Fermi level to 5 eV above. The dipole is the whole cell's, and is positive where its positive end is on top.", "in_order": [{"state": "the surface before the step", "is": "a minimum", "bonded_neighbours_Å": {"Ru55": "9 Ru at 2.57 to 2.70"}, "bader_charges_e": {"Ru55": -0.06}, "work_function_eV": 5.15, "d_band_centres_from_the_fermi_level_eV": {"Ru55": -1.65}, "dipole_e_Å": 0.02}, {"state": "the arriving gas", "is": "a molecule of HfCl₄", "lengths_Å": {"Hf65–Cl67": 2.3}, "bonded_neighbours_Å": {"Hf65": "Cl69 2.30, Cl66 2.30, Cl68 2.30, Cl67 2.30", "Cl67": "Hf65 2.30"}, "bader_charges_e": {"Hf65": 2.39, "Cl67": -0.6}, "homo_lumo_gap_eV": {"r²SCAN+rVV10": 5.88}}, {"state": "the path's start", "is": "a minimum", "energy_eV": -2.91, "lengths_Å": {"Hf65–Cl67": 2.52, "Hf65–Ru55": 3.04, "Cl67–Ru55": 2.45}, "bonded_neighbours_Å": {"Ru55": "Cl67 2.45, 9 Ru at 2.58 to 2.82, Hf65 3.04", "Hf65": "Cl66 2.34, Cl68 2.51, Cl69 2.51, Cl67 2.52, Ru59 2.54, Ru55 3.04, Ru54 3.33, Ru60 3.34", "Cl67": "Ru55 2.45, Hf65 2.52"}, "bader_charges_e": {"Ru55": 0.02, "Hf65": 2.11, "Cl67": -0.59, "sum over the atoms from the gas": -0.32}, "work_function_eV": 5.31, "dipole_e_Å": -0.09, "other_bonds_since_the_reactants": "Ru54–Hf65, Ru54–Cl69, Ru59–Hf65, Ru60–Hf65 and Ru60–Cl68 formed"}, {"state": "the saddle", "is": "a saddle", "energy_eV": -2.87, "lengths_Å": {"Hf65–Cl67": 2.77, "Hf65–Ru55": 2.9, "Cl67–Ru55": 2.43}, "imaginary_wavenumber_per_cm": 45, "bonded_neighbours_Å": {"Ru55": "Cl67 2.43, 9 Ru at 2.55 to 2.81, Hf65 2.90", "Hf65": "Cl66 2.33, Cl69 2.48, Cl68 2.49, Cl67 2.77, Ru59 2.55, Ru55 2.90, Ru54 3.22, Ru60 3.32", "Cl67": "Ru55 2.43, Ru51 2.75, Ru50 2.82, Hf65 2.77"}, "bader_charges_e": {"Ru55": -0.03, "Hf65": 2.06, "Cl67": -0.57, "sum over the atoms from the gas": -0.35}, "work_function_eV": 5.23, "dipole_e_Å": -0.04, "other_bonds_since_the_reactants": "Ru50–Cl67, Ru51–Cl67, Ru54–Hf65, Ru54–Cl69, Ru59–Hf65, Ru60–Hf65 and Ru60–Cl68 formed"}, {"state": "the path's end", "is": "a minimum", "energy_eV": -2.9, "lengths_Å": {"Hf65–Cl67": 3.38, "Hf65–Ru55": 3.04, "Cl67–Ru55": 2.45}, "bonded_neighbours_Å": {"Ru55": "Cl67 2.45, 9 Ru at 2.56 to 2.81, Hf65 3.04", "Hf65": "Cl66 2.33, Cl69 2.44, Cl68 2.45, Ru59 2.49, Ru55 3.04, Ru54 3.28, Ru60 3.32", "Cl67": "Ru55 2.45, Ru51 2.48, Ru50 2.54"}, "bader_charges_e": {"Ru55": -0.01, "Hf65": 2.03, "Cl67": -0.51, "sum over the atoms from the gas": -0.34}, "work_function_eV": 5.08, "dipole_e_Å": 0.04, "other_bonds_since_the_reactants": "Ru50–Cl67, Ru51–Cl67, Ru54–Hf65, Ru54–Cl69, Ru59–Hf65, Ru60–Hf65 and Ru60–Cl68 formed"}]}, "structures": {"about": "Positions in Å of the reacting groups and the atoms that hold them, with the vacuum along +z. The slab is periodic in its plane, so two bonded atoms may be printed a cell apart. The minima and saddles are r²SCAN+rVV10's.", "the path's start": "Ru50 -0.03 3.09 12.29; Ru51 -1.39 5.47 12.29; Ru54 2.71 3.10 12.36; Ru55 1.28 5.44 12.33; Ru59 4.10 5.45 12.27; Ru60 2.70 7.81 12.36; Hf65 3.23 5.44 14.66; Cl66 5.02 5.44 16.17; Cl67 0.71 5.42 14.71; Cl68 2.90 7.92 14.81; Cl69 2.94 2.95 14.80", "the saddle": "Ru50 -0.02 3.10 12.31; Ru51 -1.37 5.48 12.30; Ru54 2.71 3.09 12.36; Ru55 1.29 5.43 12.28; Ru59 4.10 5.44 12.30; Ru60 2.68 7.80 12.37; Hf65 3.02 5.37 14.61; Cl66 4.76 5.57 16.14; Cl67 0.28 4.93 14.43; Cl68 2.30 7.74 14.83; Cl69 2.85 2.90 14.82", "the path's end": "Ru50 -0.03 3.11 12.31; Ru51 -1.36 5.46 12.30; Ru54 2.72 3.10 12.37; Ru55 1.30 5.43 12.30; Ru59 4.11 5.44 12.27; Ru60 2.68 7.80 12.38; Hf65 3.28 5.43 14.61; Cl66 5.13 5.66 16.01; Cl67 -0.01 4.75 14.26; Cl68 2.27 7.65 14.87; Cl69 2.79 3.05 14.89"}, "run_times": ["search for the step's paths with the learned potential PET-MAD and D3(BJ) (69 atoms): 1,647 s on 16 vCPUs (Intel Xeon).", "first guesses at the step's saddles with the learned potential PET-MAD and D3(BJ) (69 atoms): 423 s on 16 vCPUs (AMD EPYC).", "searches for saddles and their ends with a learned potential, and not DFT, 3 runs (69 atoms): 24 to 133 s each on one shared H100.", "turning groups about their bonds, with no energies: 1 s on 4 vCPUs (Intel Xeon).", "relaxations with a learned potential, and not DFT, 2 runs (69 atoms): 30 to 36 s each on one shared H100.", "checks of the proposed structures with the learned potential PET-MAD and D3(BJ), 2 runs (69 atoms): 19 to 65 s each on 8 vCPUs (AMD EPYC, Intel Xeon).", "r²SCAN+rVV10 relaxation in our DFT code, with the learned potential PET-MAD choosing the steps, 9 runs (64 to 69 atoms): 63 to 247 s each on 16 vCPUs (AMD EPYC).", "r²SCAN+rVV10 single point in our DFT code, with a search for lower electronic states, 12 runs (64 to 69 atoms): 371 to 1,724 s each on 16 vCPUs (AMD EPYC, Intel Xeon).", "r²SCAN+rVV10 relaxation of a molecule in our DFT code, with the learned potential PET-MAD choosing the steps (5 atoms): 16 s on 8 vCPUs (AMD EPYC).", "r²SCAN+rVV10 single point of a molecule in our DFT code, with a search for lower electronic states (5 atoms): 28 s on 8 vCPUs (AMD EPYC).", "r²SCAN+rVV10 search for saddles and their ends in our DFT code, with the learned potential PET-MAD choosing the steps (69 atoms): 3,377 s on 16 vCPUs (AMD EPYC).", "search for the lowest product with the learned potential PET-MAD and D3(BJ) (69 atoms): 249 s on 16 vCPUs (AMD EPYC).", "rev-vdW-DF2 single point in our DFT code, with a search for lower electronic states, 2 runs (64 to 69 atoms): 184 to 383 s each on 16 vCPUs (AMD EPYC).", "RPBE single point in our DFT code, with a search for lower electronic states, 2 runs (64 to 69 atoms): 156 to 305 s each on 16 vCPUs (AMD EPYC).", "rev-vdW-DF2 single point of a molecule in our DFT code, with a search for lower electronic states (5 atoms): 20 s on 8 vCPUs (AMD EPYC).", "RPBE single point of a molecule in our DFT code, with a search for lower electronic states (5 atoms): 10 s on 8 vCPUs (AMD EPYC).", "rev-vdW-DF2 single points on 3 structures in our DFT code, with a search for lower electronic states (69 atoms): 929 s on 16 vCPUs (AMD EPYC).", "RPBE single points on 3 structures in our DFT code, with a search for lower electronic states (69 atoms): 1,296 s on 16 vCPUs (AMD EPYC).", "r²SCAN+rVV10 force constants by finite differences in our DFT code, 4 runs (64 to 69 atoms): 118 to 1,266 s each on 16 vCPUs (AMD EPYC).", "r²SCAN+rVV10 force constants by finite differences in our DFT code (5 atoms): 83 s on 8 vCPUs (AMD EPYC)."]}